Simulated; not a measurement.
{"formula": "Ba7Au2In2", "space_group": "Cmmm", "property": "Bader charges", "method": {"name": "r²SCAN, with Bader's analysis of the density", "program": "our DFT code", "known_error": "In our tests on over 100 crystals, our DFT code's and VASP's mean charges of an element differed by 0.01 e in the median, and by about 0.3 e at most, in perchlorates, where our DFT code's match a calculation with all the electrons."}, "notes": ["Sites are numbered by element in the order of the structure's list, and are given only where an element's atoms differ by 0.05 e or more.", "A Bader charge is not an oxidation state: in a salt it's usually smaller, and in an alloy it also counts how the atoms share the space.", "Our own script averages the atoms' charges, and gives any maximum of the density on a bond between two like atoms of a non-metal or metalloid to those atoms.", "The values leave out spin–orbit coupling."], "caution": "Some of these results are doubtful; see the notes after them.", "values": {"mean_charges_e": null}, "structure": {"cell": {"a": 9.24, "b": 12.833, "c": 8.166}, "sites": [["Ba", "2a", 0, 0, 0], ["Ba", "4l", 0, 0.5, 0.2573], ["Ba", "8m", 0.25, 0.25, 0.2646], ["Au", "4i", 0, 0.2938, 0], ["In", "4h", 0.1551, 0, 0.5]], "relaxed_in": "r²SCAN", "starting_structure": "a calculated one from the Alexandria database"}, "ground_state": {"method": "r²SCAN", "program": "our DFT code", "energy_above_hull_meV_per_atom": 86, "magnetic_order": "ferromagnetic", "kind_of_order_is_decided_in_this_method": false}, "notes_on_the_results": {"notes": ["A run for this analysis departs from the ground state's: a moment differs by 0.41 μB. So one of the two isn't converged, or they are in different states. For that reason its figures, which follow, don't count as the crystal's values.", "Bader charges, in e, as each element's mean: Ba +0.97, Au −1.83 and In −1.57.", "Where an element's atoms differ, their charges by site are: Ba1 +1.11, Ba2 +0.88 and Ba3 +0.98.", "The atoms' regions have mean volumes, in Å³, of: Ba 37.6, Au 49.4 and In 61.2.", "The remaining notes are on the crystal's structure and ground state.", "The magnetic order is undecided, since no order with opposed spins was tried. DFT often gives a metal weak moments that the real one lacks, so this one's may not be real."]}, "run_times": {"this_property": ["Our DFT code, r²SCAN single point with Bader charges (11 atoms, 192 k-points, spin-polarised): 2.5 min on 16 vCPUs (AMD EPYC)."]}}